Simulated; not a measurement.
{"formula": "Ca2TiVO6", "space_group": "P2_1/c", "property": "Bader charges", "method": {"name": "r²SCAN+U (U = 1.4 eV on Ti and 1 eV on V), with Bader's analysis of the density", "program": "our DFT code", "known_error": "In our tests on over 100 crystals, our DFT code's and VASP's mean charges of an element differed by 0.01 e in the median, and by about 0.3 e at most, in perchlorates, where our DFT code's match a calculation with all the electrons."}, "notes": ["A Bader charge is not an oxidation state: in a salt it's usually smaller, and in an alloy it also counts how the atoms share the space.", "Our own script averages the atoms' charges, and gives any maximum of the density on a bond between two like atoms of a non-metal or metalloid to those atoms.", "The remaining notes are on the crystal's structure and ground state.", "r²SCAN+U can choose the wrong magnetic order, or give one to a crystal that really has none.", "A U can give moments to a compound with one d electron that really has none, as it does the metal SrVO₃, and VO₂, whose ions really pair."], "values": {"mean_charges_e": {"Ca": 1.61, "Ti": 2.36, "V": 2.23, "O": -1.3}, "mean_basin_volumes_Å3": {"Ca": 11.2, "Ti": 6.7, "V": 6.7, "O": 12.3}}, "structure": {"cell": {"a": 5.338, "b": 5.386, "c": 9.305, "beta": 124.91}, "sites": [["Ca", "4e", 0.2422, 0.0391, 0.749], ["Ti", "2a", 0, 0, 0], ["V", "2d", 0.5, 0, 0.5], ["O", "4e", 0.1687, 0.2113, 0.461], ["O", "4e", 0.2622, 0.7181, 0.4633], ["O", "4e", 0.3209, 0.0178, 0.2488]], "relaxed_in": "r²SCAN+U (U = 1.4 eV on Ti and 1 eV on V)", "starting_structure": "a calculated one from the Alexandria database"}, "ground_state": {"method": "r²SCAN+U", "program": "our DFT code", "energy_above_hull_meV_per_atom": 7, "magnetic_order": "ferromagnetic"}, "run_times": {"this_property": ["Our DFT code, r²SCAN+U single point with Bader charges (20 atoms, 192 k-points, spin-polarised): 37 s on 16 vCPUs (AMD EPYC)."]}}